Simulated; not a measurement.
{"formula": "LaAg", "space_group": "Cmcm", "property": "optical response and colour of a metal", "method": {"name": "r²SCAN", "program": "dft", "known_error": "In our tests on 21 metals, its reflectance near 633 nm missed the measured one by 4 percentage points in the median, but by 19 to 28 in copper, TiN and AuAl₂, and in an earlier test by 38 in VN."}, "notes": ["The spectrum is that of independent particles, without local fields or spin–orbit coupling. The free electrons' damping isn't calculated, but taken as 0.1 eV. The transitions between bands are smeared by 0.1 eV, and their lifetimes, which would smooth peaks and dips, are left out.", "A reflectance is a flat surface's at normal incidence, and the colour is that of its mirror reflection in daylight. They and ε are means over polarisations. The film is free-standing and has that mean ε, and the sunlight is AM1.5G. The sphere is far smaller than the wavelength, and a value for a range is a mean over photon energy. The dip is the lowest clear local minimum from 390 to 750 nm, and its place is only rough.", "r²SCAN puts the filled d bands of Ag too high, so any transitions from them begin too low, in a true metal by some tenths of an eV. These are the figures of the magnetic order that is given, and can change much with that order. The plasma energy and colour can be far off if the moments are false. r²SCAN misplaces the f levels of La, so the transitions from or to them are unreliable.", "The lowest plasmon is taken as the first energy at which ε₁ rises through zero with an ε₂ under 2, or under 5 if that zero is sharp. The strongest peak of energy loss can lie far higher. Over 8 eV ε₁ often grazes zero, so the plasmon can be many eV wide, and another zero could have counted. Its energy hasn't been tested against measurement."], "caution": "The crystal's structure or ground state is in some doubt; see the notes after the results.", "structure": {"cell": {"a": 4.071, "b": 11.531, "c": 4.897}, "sites": [["La", "4c", 0, 0.1423, 0.25], ["Ag", "4c", 0, 0.4265, 0.25]], "relaxed_in": "r²SCAN", "starting_structure": "a guess, made by putting other elements into another crystal's structure, and relaxing or resizing it with learned potentials"}, "values": {"unscreened_plasma_energy_of_free_electrons_eV": 3.34, "least_unscreened_plasma_energy_over_polarisations_eV": 3.25, "polarisation_of_plasmon_and_onset": "none, as they are those of the mean ε", "lowest_plasmon_eV": 10.75, "interband_onset_eV": null, "reflectance_percent": {"450 nm": 44, "550 nm": 53, "633 nm": 63, "650 nm": 64}, "permittivity_at_633_nm": {"ε1": -8.3, "ε2": 11}, "dip_in_reflectance": {"wavelength_nm": 420, "reflectance_percent": 42}, "interband_ε2": {"0.5 eV": 77, "0.75 eV": 53, "1 eV": 39, "1.25 eV": 28, "1.5 eV": 20, "2 eV": 10, "3 eV": 7.6, "5 eV": 3.8}, "plasmonic_quality_−ε1/ε2_at_633_nm": 0.76, "colour_CIELAB": {"L*": 79, "a*": 3, "b*": 10, "C*": 11}, "sunlight_absorbed_by_an_opaque_piece_percent": 38, "daylight_through_a_10_nm_film_percent": 40, "width_of_hyperbolic_range_eV": 0.0, "absorption_of_a_small_sphere_in_water_um2_per_um3": {"400 to 700 nm": 28, "700 to 1350 nm": 5.5}, "mean_interband_ε2_from_800_to_2500_nm": 41}, "ground_state": {"method": "r²SCAN", "program": "dft", "energy_above_hull_meV_per_atom": 10, "magnetic_order": "ferromagnetic", "kind_of_order_is_decided_in_this_method": false}, "notes_on_the_results": {"notes": ["The free electrons' plasma energy is 3.34 eV (3.5 along a, 3.3 along b and 3.2 along c). The mean ε₁ first rises through zero at 4.73 eV, but with an ε₂ of 3.4 that is too damped to count as a plasmon. With such a loss a zero counts only if its width is under a fifth of its energy, and this one's width is 2.01 eV. The lowest zero that is sharp, or has little loss, is the plasmon at 10.75 eV. By axis, the lowest plasmons are: none under 8 eV (a zero at 5.00 eV is too damped) along a, none under 8 eV (a zero at 4.85 eV is too damped) along b and 4.61 eV (a zero at 2.76 eV is too damped) along c.", "Up to 8 eV, the mean ε₂ of the transitions between bands has a local peak of 5.2 at 5.9 eV. It is already over 1 at 0.3 eV, the lowest energy that is looked at, so no onset is given. A clear window, in which it stays under 1 just above the plasmon, is looked for only where the plasmon lies under 5 eV.", "At 633 nm, by axis, ε is −10 + 11i along a, −9.5 + 13i along b and −5.1 + 9.4i along c. Depending on the polarisation, it reflects 68% along a, 65% along b and 55% along c, a contrast of 13 points.", "Between 0.5 and 5 eV, a small sphere of it in water absorbs with its most prominent peak at 4.32 eV, where its cross-section for each volume is 100 μm² per μm³ and ε is −2.6 + 3.5i for the polarisation that absorbs most. The sphere's plasmon needs ε₁ near −3.5 and a small ε₂.", "From 2.77 eV to 3.59 eV, ε₁ is negative for one polarisation and positive for another, and that is the widest of several such stretches. But to count as hyperbolic it has to be larger in size than ε₂ in both, and no such range is 0.05 eV wide. Within that stretch it comes nearest at 3.08 eV, where ε is −2.1 + 7.0i along a, −4.3 + 8.8i along b and 2.5 + 7.0i along c.", "The remaining notes are on the crystal's structure and ground state.", "The crystal lies 10 meV per atom above another structure of this formula, one built by analogy with a form of LaAu, in space group Pnma.", "The magnetic order is undecided, since a rougher run with opposed spins, which are slight within the atomic spheres, ended near or below parallel spins and wasn't followed up. DFT often gives a metal weak moments that the real one lacks, so this one's may not be real."]}, "run_times": {"this_property": ["r²SCAN single point with independent-particle optics (4 atoms, 1,920 k-points, 960-point k-mesh for the optics, 87 bands, k·p interpolation between the k-points, spin-polarised): 52 s on 16 vCPUs (AMD EPYC)."]}}